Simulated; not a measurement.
{"property": "binding of a point defect to a dislocation", "host": "AlSb", "host_structure": "zinc-blende", "dislocation": "30° Shockley partial", "burgers_vector": "1/6⟨112⟩, 2.52 Å long", "line": "⟨110⟩", "glide_plane": "{111}", "core": "Sb core", "form": "glide set, with its core atoms paired along the line", "defect": "Au in place of Al", "series": ["Substitutes for Al, and its vacancy, at the 30° Shockley partial (Sb core) in AlSb, by defect", "Au in place of Al at the dislocations of AlSb, by dislocation"], "definition": "The defect's energy in the perfect crystal less that at its best place found at the core, each over the same cell without it, so that a positive value means attraction. The defect is defined by the atoms added and removed, and may take any shape. The main value has the Fermi level at the middle of each method's own gap, and on each side the charge that HSE06 makes stable there, among those found. The cores' own bands keep their filling.", "cell": "A periodic cell of 576 atoms, 17.5 Å long along the line, has two straight dislocations of opposite sign, joined by a ribbon of intrinsic stacking fault. Each lies 21 Å from the nearest other, and the cell was strained to cancel its mean stress, except along the line. The two cores are chemically unlike, and can carry opposite charges, which shifts each one's electrostatic potential. One dislocation takes the defect.", "method": "Plane-wave PAW DFT in our DFT code, at 0 K, with no vibrations or spin–orbit coupling. Every run has a cutoff of 330 eV (the middle of its fade, and below the program's default for many elements), with our DFT code's larger frozen core for Sb, and Gaussian smearing of 0.01 eV. r²SCAN relaxed the structures, at its own lattice. The values in HSE06 and a dielectric-dependent r²SCAN hybrid (9.7% exact exchange, which is 1/ε∞ in r²SCAN) are single points on those. Each supercell's energy follows our DFT code's search for lower electronic states, magnetic ones included. The reference is a perfect supercell of 576 atoms with the same length along the line. Forces are under 0.02 eV/Å, at the k-point (¼, ¼, ¼). Charged cells have Kumagai and Oba's correction, with r²SCAN's static permittivity (a mean of 11.6), and the two cells are aligned by the potential at the atoms farthest from the cores. A charge counts only where our own test finds its carriers bound to the defect, and not spread through the cell or along a core. A carrier that only a hybrid's own relaxation would trap is missed.", "search": "At the core the learned potential PET-MAD made 68 relaxations, from unlike sites and from random leaps. At each charge of the main search another learned potential relaxed 48 starts. DFT relaxed 22 structures: the lowest of those and some sites picked for their strain or bonding, and at other charges its own lowest and some with a bond opened. The perfect crystal was searched likewise, with 8 in DFT.", "known_errors": "This kind of calculation missed its small check against measurements. In Si, r²SCAN binds neutral O 44% and neutral B 90% more strongly than measured, and neutral Au 53% more weakly, though measurements average over sites. A weaker check of sites, mostly against images of nitride alloys, passed with 9 of 10: in eight cases in GaN, AlN and diamond (four from one experiment) r²SCAN puts the solute on the observed side of the core, as its size alone would, and in GaN it picks the dislocation that gathers more Al, but not the one that gathers more Mg. Binding energies in other hosts, and the charge levels, are unchecked. In 15 repeats, a cell with 1.8 times the atoms changed r²SCAN's binding by 0.025 eV (3%) on average, and by up to 0.08 eV (20%) for a charged dopant in GaAs. In 5, a longer line changed it by 0.016 eV (1%) on average. In 29 random cases, two searches from different seeds, one twice as wide and neither with exchanges of atoms, gave main values within 0.05 eV in 25. For a vacancy and an interstitial in SiC they differed by 0.6 and 0.7 eV (19 and 66%). In 6 cases the energy at some charge differed by over 0.1 eV, so the other charges and the levels are less sure. On 67 bindings in 14 semiconductors, r²SCAN in VASP differed by 0.024 eV (2%) on average, and at most by 0.18 eV (43%), for Cu in InP. That leaves out five in which VASP ended in another spin state, and those in which it gave no value. In 58 tests of r²SCAN, PBEsol and RPBE on small cells, these settings gave forces within 0.5% of those at 600 eV with the default cores.", "doubts": ["A charged defect's binding here includes the electrostatic potential of a charged line, which depends on the distance to the other core, and in a real crystal on its screening."], "charge": {"at_the_core": -1, "in_the_perfect_crystal": -2}, "binding_energy_eV": {"r²SCAN": 0.79, "HSE06": 0.78, "dielectric-dependent r²SCAN hybrid": 0.8}, "agreement": "All find attraction. They span 0.02 eV, or 3% of their mean size.", "by_charge": {"+2": {"r²SCAN at the core": "leaves holes in a band", "r²SCAN in the perfect crystal": "4 Sb at 2.68–2.69 Å, 0.0 μB, and metastable, as freeing carriers to a band gains 0.09 eV"}, "+1": {"r²SCAN at the core": "not calculated", "r²SCAN in the perfect crystal": "4 Sb at 2.68–2.70 Å, 3.0 μB"}, "0": {"r²SCAN at the core": "4 Sb at 2.70–2.71 Å, 0.0 μB", "r²SCAN in the perfect crystal": "4 Sb at 2.68–2.69 Å, 0.0 μB", "binding_eV": {"r²SCAN": 1.05, "HSE06": 1.13}}, "−1": {"r²SCAN at the core": "4 Sb at 2.70–2.71 Å, 1.0 μB", "r²SCAN in the perfect crystal": "4 Sb at 2.68–2.69 Å, 1.0 μB", "binding_eV": {"r²SCAN": 0.9, "HSE06": 0.93}}, "−2": {"r²SCAN at the core": "4 Sb at 2.68–2.71 Å, 0.0 μB", "r²SCAN in the perfect crystal": "4 Sb at 2.67 Å, 0.0 μB", "binding_eV": {"r²SCAN": 0.7, "HSE06": 0.71}}, "−3": {"r²SCAN at the core": "4 Sb at 2.69–2.70 Å, 1.0 μB, but not stable while the clean core is neutral, so the core itself may hold these carriers", "r²SCAN in the perfect crystal": "not calculated"}}, "charge_levels": {"about": "Transitions between the charges that count, in eV above the perfect crystal's valence edge, so with no shallow, hydrogen-like ones. HSE06 has only the charges that r²SCAN makes stable in or near its gap, at the core or in the crystal. The core's are given only within the window in which the clean core stays neutral, as judged by the clean array's bands and by opening a bond to trap two carriers.", "r²SCAN": {"crystal's_gap": 1.52, "in_the_perfect_crystal": {"+1/0": 0.03, "0/−1": 0.32, "−1/−2": 0.65}, "window": [0.14, 0.78], "at_the_core": {"0/−1": 0.48}, "binding_eV_with_the_Fermi_level_at_the_window's_ends": [1.05, 0.77]}, "HSE06": {"crystal's_gap": 1.79, "in_the_perfect_crystal": {"+1/0": 0.07, "0/−1": 0.4, "−1/−2": 0.74}, "window": [0.14, 1.01], "at_the_core": {"0/−1": 0.59, "−1/−2": 0.97}, "binding_eV_with_the_Fermi_level_at_the_window's_ends": [1.13, 0.71]}}, "by_place": {"about": "r²SCAN's binding at each unlike place that it relaxed, with the charge 0 there and in the perfect crystal.", "columns": ["x from the core's middle (Å)", "y", "the clean site's volume (% over the crystal's)", "nearest atoms", "binding (eV)"], "rows": [[-2.4, 0.0, 6.5, "4 Sb at 2.70–2.71 Å", 1.05], [2.1, 0.0, 7.0, "4 Sb at 2.70–2.72 Å", 1.0], [2.4, 0.1, -0.9, "4 Sb at 2.66–2.72 Å", 0.41], [0.5, 3.5, 5.0, "4 Sb at 2.70–2.74 Å", 0.41], [1.1, -7.3, -2.6, "4 Sb at 2.65–2.67 Å", 0.14], [-9.6, 10.7, 0.1, "4 Sb at 2.69 Å", 0.03, "between the dislocations"]]}, "structures_in_r²SCAN": {"about": "Of the main states. Atoms are given in Å from the guest, with z along the line, and at the core y normal to {111}. The crystal's nearest neighbours are 2.68 Å apart. A Löwdin charge depends on its basis, and suits only a comparison of the two places.", "clean_core": {"period_ang": 8.74, "in_8.74_ang_of_line": {"rings_of_3_4_5_or_7_atoms": {"5": 3}, "atoms_without_their_four_usual_neighbours": {"Sb bonded to 3 Al and 1 Sb": 2}}, "shortest_and_longest_bonds_ang": {"Al–Sb": [2.63, 2.77], "Sb–Sb": [2.93, 2.93]}, "least_and_greatest_bond_angle_deg": [92, 124]}, "at_the_core": {"ang_from_the_core's_middle": 2.4, "side": "level with its middle", "clean_site's_Voronoi_volume_percent_over_the_crystal's": 6.5, "clean_site's_neighbours": {"Sb": 4}, "electron's_potential_energy_at_the_clean_site_over_the_far_atoms'_eV": -0.36, "nearest_atoms": "4 Sb at 2.70–2.71 Å", "ang_off_its_site": 0.02, "host_atoms_that_moved_over_0.3_bonds": 0, "Lowdin_charge_e": 0.53, "moment_added_to_the_cell_muB": 1.0, "guest's_Hirshfeld_moment_muB": 0.17, "charge_correction_eV": 0.06, "atoms": ["Au 0.00 0.00 0.00", "Sb 2.23 -1.06 -1.12", "Sb -1.26 -0.88 2.23", "Sb 0.41 2.58 0.70", "Sb -1.43 -1.04 -2.05", "Al -0.92 3.47 -1.48", "Al -0.16 -0.03 -4.15", "Al -3.85 -0.02 -1.90", "Al 2.21 -3.66 -0.42", "Al -1.48 -3.56 2.13", "Al -3.75 -0.02 2.44", "Al -0.21 0.02 4.54", "Sb -0.29 -4.54 -0.09", "Sb 0.30 2.60 -3.72", "Al -1.54 -3.68 -2.26", "Al -0.94 3.55 2.79", "Al 2.92 3.48 0.98", "Sb -3.51 2.64 -1.63", "Al 4.63 -0.02 -0.78", "Sb 2.23 -1.15 -4.02"]}, "in_the_perfect_crystal": {"nearest_atoms": "4 Sb at 2.67 Å", "ang_off_its_site": 0.01, "host_atoms_that_moved_over_0.3_bonds": 0, "Lowdin_charge_e": 0.51, "moment_added_to_the_cell_muB": 0.0, "charge_correction_eV": 0.24, "atoms": ["Au 0.00 0.00 0.00", "Sb 1.26 -0.89 2.17", "Sb 0.00 2.67 0.00", "Sb -2.51 -0.89 0.00", "Sb 1.26 -0.89 -2.18", "Al 0.05 -0.03 4.34", "Al 0.05 -0.03 -4.34", "Al -1.23 3.57 2.14", "Al -3.78 -0.03 2.14", "Al -1.23 3.57 -2.14", "Al -3.78 -0.03 -2.14", "Al 2.47 3.57 0.00", "Al -2.54 -3.52 0.00", "Al 3.75 -0.04 2.21", "Al 1.28 -3.52 2.21", "Al 3.75 -0.04 -2.21", "Al 1.28 -3.52 -2.21"]}}, "run_times": ["r²SCAN relaxation of the host alone in the dipole's cell, with a search for lower electronic states, in our DFT code (576 atoms): 37 s on one H100.", "a search of a defect's sites and shapes, with the learned potential PET-MAD, 2 runs (576 atoms): 185 to 195 s each on 16 vCPUs (AMD EPYC).", "r²SCAN relaxation of the defect in the dipole's cell, with a search for lower electronic states, in our DFT code, 22 runs (576 atoms): 49 to 111 s each on one H100.", "relaxations with a learned potential, and not DFT, 10 runs (576 atoms): 3 to 7 s each on one shared H100.", "HSE06 single point of the defect in the dipole's cell, with a search for lower electronic states, in our DFT code, 4 runs (576 atoms): 72 to 80 s each on one H100.", "HSE06 single point of the host alone in the dipole's cell, with a search for lower electronic states, in our DFT code (576 atoms): 66 s on one H100.", "r²SCAN relaxation of carriers that the clean core traps, in the dipole's cell, with a search for lower electronic states, in our DFT code, 2 runs (576 atoms): 40 to 42 s each on one H100.", "HSE06 single point of carriers that the clean core traps, in the dipole's cell, with a search for lower electronic states, in our DFT code (576 atoms): 70 s on one H100.", "dielectric-dependent r²SCAN hybrid single point of the defect in the dipole's cell, with a search for lower electronic states, in our DFT code (576 atoms): 103 s on one H100.", "dielectric-dependent r²SCAN hybrid single point of the host alone in the dipole's cell, with a search for lower electronic states, in our DFT code (576 atoms): 89 s on one H100.", "r²SCAN relaxation of the host alone in the perfect supercell, with a search for lower electronic states, in our DFT code (576 atoms): 31 s on one H100.", "r²SCAN relaxation of the defect in the perfect supercell, with a search for lower electronic states, in our DFT code, 8 runs (576 atoms): 45 to 266 s each on one H100.", "HSE06 single point of the defect in the perfect supercell, with a search for lower electronic states, in our DFT code, 5 runs (576 atoms): 75 to 481 s each on one H100.", "HSE06 single point of the host alone in the perfect supercell, with a search for lower electronic states, in our DFT code (576 atoms): 67 s on one H100.", "dielectric-dependent r²SCAN hybrid single point of the defect in the perfect supercell, with a search for lower electronic states, in our DFT code (576 atoms): 102 s on one H100.", "dielectric-dependent r²SCAN hybrid single point of the host alone in the perfect supercell, with a search for lower electronic states, in our DFT code (576 atoms): 93 s on one H100."]}